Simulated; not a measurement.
{"formula": "Ba3MgIr2O9", "space_group": "P6_3/mmc", "property": "surface energy and work function", "of": {"face": "(0 0 0 1)", "terminations": ["Mg, with BaO3 at 1.19 Å beneath it as cut", "BaO3, with Ir at 1.09 Å beneath it as cut"]}, "method": {"name": "r²SCAN on a slab", "program": "dft", "known_error": "In our r²SCAN tests on four faces of Fe and Ni, work functions were 0.25 to 1.0 eV too low, and Fe's mean surface energy matched measurement; other magnets' are untested."}, "notes": ["The slab was started in the crystal's magnetic order, and no other was tried at the face.", "The surface stress is rough: in our test on one face of a metal, it went from 0.8 to 1.9 N/m with the mesh and the thickness.", "The moments are sizes, for each element's outermost atoms, however deep those lie. Each is within a sphere whose radius is about 0.4 of its atom's shortest bond, so a change in that bond at the face changes the value by that alone.", "The cut breaks 20.9 Ba–O (2.87 Å) and 10.4 Mg–O (2.09 Å) bonds per nm², for the two new faces together.", "The slab's two sides differ, so its energy and stress are their means, and any pair of numbers is in the order of the terminations.", "The slab is bare and stoichiometric. A learned potential (PET-OMat) chose its cut and starting positions, from which r²SCAN relaxed it, with its middle held. A reconstruction may have been missed, and no other thickness was tried.", "The values leave out spin–orbit coupling.", "The remaining notes are on the crystal's structure and ground state.", "Without a U, r²SCAN can turn an insulating oxide or halide with moments into a metal.", "The magnetic orders were compared without spin–orbit coupling, which is strong on Ir, and can change which is lowest.", "r²SCAN can give a metal moments that are too large, or that the real one lacks, and can choose the wrong order."], "caution": "Some of these results are doubtful; see the notes after them.", "structure": {"cell": {"a": 5.759, "c": 14.18}, "sites": [["Ba", "2b", 0, 0, 0.25], ["Ba", "4f", "1/3", "2/3", 0.0849], ["Mg", "2a", 0, 0, 0], ["Ir", "4f", "1/3", "2/3", 0.6602], ["O", "6h", 0.5099, 0.0198, 0.25], ["O", "12k", 0.1728, 0.3456, 0.5832]], "relaxed_in": "r²SCAN", "starting_structure": "a calculated one from the Materials Project", "slab": {"atoms": 60, "thickness_A": 14.2, "surface_cell": {"a": 5.76, "b": 9.97, "gamma": 90.0}}}, "values": {"mean_surface_energy_J_per_m2": 1.12, "work_function_eV": [2.55, 3.99], "mean_tensile_surface_stress_averaged_over_directions_N_per_m": -0.9, "outer_atoms_move_out_from_slab_middle_A": [{"Mg": -0.4}, {"Ba": -0.05, "O": -0.01}], "moment_within_spheres_of_topmost_atoms_μB": [{"Ir": 0.55}, {"Ir": 0.96}], "their_moment_within_spheres_in_the_crystal_μB": [{"Ir": 0.34}, {"Ir": 0.34}]}, "ground_state": {"method": "r²SCAN", "program": "dft", "energy_above_hull_meV_per_atom": 6, "magnetic_order": "antiferromagnetic"}, "notes_on_the_results": {"notes": ["Those differ slightly, which adds to the error of any difference between the runs, and can by itself fail a check.", "Another cut of this face, which the learned potential puts about as low or lower, wasn't calculated to the end or failed a check.", "The remaining notes are on the crystal's structure and ground state.", "Spin–orbit coupling takes the ground state's density of states at the Fermi level from 0.18 to 0.54 per eV per atom. So large a change may come from a sharp peak, and is then unreliable.", "By the formula's charges, its Ir has four 5d electrons, and in an octahedron spin–orbit coupling usually leaves such an ion with no moment (J = 0). So the real crystal may well have no moments on Ir, and no order of them. In our tests K₂OsBr₆ and Ba₂YIrO₆ kept their moments even with the coupling, though both are really non-magnetic (Warzanowski et al., doi:10.1103/PhysRevB.108.125120, 2023; and Hammerath et al., arXiv:1707.06027, 2017).", "Spin–orbit coupling takes the ground state's largest spin moment from 0.34 to 0.23 μB."]}, "run_times": {"this_property": ["The learned potential PET-OMat, first guess at the structure, which DFT may not use (60 atoms): 12 s on 4 vCPUs (AMD EPYC).", "The learned potential PET-OMat, screening and relaxations of candidate slabs, 5 runs: from 14 s (at most 96 atoms) to 8.1 min (at most 164 atoms, 4 faces) on 16 vCPUs (AMD EPYC), summing to 15 min.", "r²SCAN relaxation in a fixed cell, 2 runs (spin-polarised, cell with vacuum): 2.1 min (60 atoms, 28 k-points, 5 steps) and 4.7 min (120 atoms, 12 k-points, 7 steps) on 16 vCPUs (AMD EPYC).", "r²SCAN single point, 7 runs (spin-polarised): from 2.7 min (60 atoms, 60 k-points, cell with vacuum) to 15 min (120 atoms, 40 k-points, cell with vacuum) on 16 vCPUs (AMD EPYC), summing to 38 min.", "r²SCAN relaxation in a fixed cell, with its SCF unconverged (60 atoms, 28 k-points, spin-polarised, cell with vacuum, 1 step): 25 min on 16 vCPUs (AMD EPYC).", "r²SCAN relaxation in a fixed cell (60 atoms, 28 k-points, spin-polarised, cell with vacuum, 8 steps): 1.8 h on 32 vCPUs (AMD EPYC).", "r²SCAN relaxation in a fixed cell (120 atoms, 21 k-points, spin-polarised, cell with vacuum, 14 steps): 6.6 h on 16 vCPUs (AMD EPYC).", "Together these used 185 vCPU-hours.", "These runs were for 4 cuts of its faces together."]}}